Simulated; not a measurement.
{"formula": "Ba4Pt3Zn", "space_group": "Pmm2", "property": "relaxed structure and formation energy", "method": {"name": "r²SCAN", "program": "our DFT code", "known_error": "On alloys and other crystals with few anions or none in our tests, it missed measured formation enthalpies by 0.05 eV per atom and volumes by 1.5% on average. Its competing phases and elements may have used any of our builds. Put on one zero, their energies agreed within 0.13 meV per atom in nine of ten, but about one magnetic run in fifty ended in another state."}, "notes": ["A learned potential took the relaxation's first steps, and DFT finished it. No distortion of lower symmetry was looked for, except any that an order of spins or orbitals brings, so the crystal may be unstable against one.", "The values with spin–orbit coupling rest on a further run, with no atom moved. All the others leave it out. In our tests on six compounds, our DFT code and VASP differed by 0.01 eV per atom on average in the coupling's effect on the formation energy.", "The hull is built from a list of measured and predicted phases of these elements, in the same method. Most of those were relaxed by a learned potential and then loosely by DFT, which in a few left the potential's cell as it was.", "In our tests the cohesive energies of 22 transition metals missed by 0.4 eV per atom on average, and a compound carries its elements' errors in proportion.", "The states at the Fermi level are averaged over about 0.1 eV.", "A label such as Ba1 counts that element's sites, in the structure's order.", "The formation energy is relative to bcc Ba, fcc Pt and hcp Zn.", "Our list of phases has no other structure of this formula, so none was compared."], "structure": {"cell": {"a": 4.482, "b": 4.607, "c": 12.033}, "sites": [["Ba", "1a", 0, 0, 0], ["Ba", "1b", 0, 0.5, 0.2983], ["Ba", "1c", 0.5, 0, 0.5129], ["Ba", "1d", 0.5, 0.5, 0.7709], ["Pt", "1a", 0, 0, 0.7224], ["Pt", "1b", 0, 0.5, 0.5656], ["Pt", "1c", 0.5, 0, 0.1964], ["Zn", "1d", 0.5, 0.5, 0.0963]], "relaxed_in": "r²SCAN", "before_relaxation": {"source": "a calculated one from the Alexandria database", "space_group": "Pmm2", "cell": {"a": 4.549, "b": 4.636, "c": 12.105}, "sites": [["Ba", "1a", 0, 0, 0], ["Ba", "1b", 0, 0.5, 0.2981], ["Ba", "1c", 0.5, 0, 0.512], ["Ba", "1d", 0.5, 0.5, 0.7729], ["Pt", "1a", 0, 0, 0.7206], ["Pt", "1b", 0, 0.5, 0.5688], ["Pt", "1c", 0.5, 0, 0.1981], ["Zn", "1d", 0.5, 0.5, 0.0951]]}}, "values": {"formation_energy_eV_per_atom": -0.718, "energy_above_hull_meV_per_atom": 54, "cohesive_energy_eV_per_atom": 4.05, "band_gap_eV": 0.0, "states_at_fermi_level_per_eV_per_atom": 0.5, "unenhanced_sommerfeld_coefficient_mJ_per_K2_per_mol_of_atoms": 1.18, "density_g_per_cm3": 8.02, "volume_Å3_per_atom": 31.06, "magnetic_order": "none", "formation_energy_with_spin_orbit_eV_per_atom": -0.672, "band_gap_with_spin_orbit_eV": 0.0, "states_at_fermi_level_with_spin_orbit_per_eV_per_atom": 0.52, "dimensions_of_bonding": 3, "is_polar": true, "nearest_neighbours_Å": {"Pt–Zn": 2.6, "Pt–Pt": 2.98, "Ba–Pt": 3.22}, "neighbours": {"Ba1": "3 Pt (2 at 3.26 and 1 at 3.34 Å), 4 Zn at 3.42 Å and 6 Ba (4 at 4.23 and 2 at 4.27 Å)", "Ba2": "5 Pt (1 at 3.22 and 4 at 3.44 Å), 2 Zn at 3.31 Å and 4 Ba at 4.12 Å", "Ba3": "7 Pt (4 at 3.28, 2 at 3.37 and 1 at 3.81 Å) and 6 Ba (2 at 3.86 and 4 at 4.12 Å)", "Ba4": "6 Pt (4 at 3.27 and 2 at 3.33 Å), 6 Ba (2 at 3.86 and 4 at 4.23 Å) and 1 Zn at 3.92 Å", "Pt1 and Pt2": "2 Pt at 2.98 Å and 7 Ba at 3.22 to 3.37 Å", "Pt3": "2 Zn at 2.60 Å (125° apart) and 7 Ba (2 at 3.26, 4 at 3.44 and 1 at 3.81 Å)", "Zn": "2 Pt at 2.60 Å (125° apart) and 7 Ba (2 at 3.31, 4 at 3.42 and 1 at 3.92 Å)"}, "lowest_mixture_of_other_formulas": [{"formula": "Ba2Pt", "space_group": "R-3m", "share_of_atoms": 0.375, "formation_energy_eV_per_atom": -0.723, "structure_is_from": "Alexandria"}, {"formula": "BaPtZn", "space_group": "P6_3/mmc", "share_of_atoms": 0.375, "formation_energy_eV_per_atom": -0.738, "structure_is_from": "OQMD"}, {"formula": "BaPt", "space_group": "P6_3/mmc", "share_of_atoms": 0.25, "formation_energy_eV_per_atom": -0.893, "structure_is_from": "the Materials Project"}], "energy_above_that_mixture_meV_per_atom": 54}, "notes_on_the_results": {"notes": ["No lower state came from starting with parallel spins. The first, coarse run had moments, which died in the relaxation."]}, "run_times": {"relaxation_and_ground_state": ["The learned potential PET-MAD, first guess at the structure, which DFT may not use (8 atoms): 15 s on 4 vCPUs (AMD EPYC).", "Our DFT code, r²SCAN single point, 5 runs (8 atoms): from 15 s (128 k-points, light settings) to 33 s (128 k-points, spin-polarised, light settings) on 4 vCPUs (AMD EPYC), summing to 2.1 min.", "Our DFT code, r²SCAN relaxation (8 atoms, 168 k-points, spin-polarised, 6 steps): 29 s on 16 vCPUs (AMD EPYC).", "Our DFT code, r²SCAN single point with band energies (8 atoms, 196 k-points, bands at 158 k-points): 12 s on 16 vCPUs (AMD EPYC).", "Our DFT code, r²SCAN single point with density of states (8 atoms, 96 k-points, 768-point k-mesh for the density of states): 17 s on 16 vCPUs (AMD EPYC).", "Our DFT code, r²SCAN+SOC single point with density of states (8 atoms, 96 k-points, 768-point k-mesh for the density of states): 47 s on 16 vCPUs (AMD EPYC).", "Together these used 38 vCPU-minutes."]}}